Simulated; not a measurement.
{"step": "Sc(Me-amd)Cp2* → Sc(Me-amd)(Cp)* + (Cp)*", "covered_by": "C2H5*, 7 in the cell, or 3.4 a nm²", "abbreviations": {"Me-amd": "N,N'-dimethylacetamidinate, C4H9N2", "Cp": "cyclopentadienyl, C5H5"}, "face": "Al₃Sc(111)", "about": "Part of a network of reactions for the thermal atomic layer deposition of Al3Sc on itself. The slab was cut from the crystal at rev-vdW-DF2's lattice (a = 4.094 Å), and is 7.3 Å thick, with its lowest 50% of atoms held and Al and Sc outermost. In rev-vdW-DF2 it had the lowest surface energy of 9 endings of 5 low-index faces that aren't polar, each in its smallest cell, at chemical potentials midway between those of the film's equilibria with its two neighbouring solids. In rev-vdW-DF2's tests of this slab with Cl, CO and an adatom, a finer k-mesh than the energies' moved an energy of adsorption by up to 0.03 eV (2.3%), a wider cell (where the site was the same) by 0.04 eV (2.8%), and more held layers by 0.11 eV (7.6%), where the percentages are of those energies' mean size.", "method": "Plane-wave PAW DFT in our DFT code. rev-vdW-DF2 made the structures and vibrations, from starts that learned potentials proposed, and r²SCAN+rVV10, optB88-vdW and RPBE are single points on those structures. optB88-vdW is close kin to rev-vdW-DF2, so their agreement shows little. RPBE has no dispersion, so it binds large fragments too weakly, to the slab and to each other. A star marks what is adsorbed. Energies are electronic, with no zero-point energy unless they say so. PET-MAD ran with D3 dispersion. The slab is Al84Sc28, with its lowest 56 atoms held, in a cell of 2.03 nm² by 27.5 Å, with a dipole correction. Its k-mesh is 2×2 shifted for structures and 2×2 shifted for energies, which are extrapolated from a Gaussian smearing of 0.2 eV. Each energy had a search for lower electronic states. rev-vdW-DF2's also tested for a magnet, and the other methods have spin only where it found one. In a bond or a structure the slab's atoms are marked (s) and the layer's (l), and z is from the slab's highest atom under the layer alone. Atoms count as bonded within 1.22 times the sum of their covalent radii plus 0.1 Å, and hollows of different stacking aren't told apart. Wavenumbers are with the slab held still, so by the reduced mass the stretch of a bond to one of its atoms is too low, by up to about half where that atom is much the lighter. The layer is held still too, so the stretch of a heavy atom's bond to one of its light atoms can be several times too low. The layer's copies are spectators, and whatever the equation names is added to them. Every structure has that same count, which stay whole on the slab but are arranged anew, and its energy is taken against the layer alone, as its own search arranged it, which needn't be the lowest way. What is added can squeeze the spectators into the rest of a small cell, which can cost more than on a wide face at this coverage. Only a metal atom that is added, bare or in a complex, may bond to spectators, and not if one of its ligands is their like. Any other bond to one counts as another species, and so as another step. Whether such a layer would form, or last at a process's temperature, isn't tested here. Each reactant and product is at its lowest found, in a cell of its own with the whole layer. But Sc(Me-amd)Cp2* was sought by landing the free molecule, so a lower form may lie behind a barrier. A path may pass through such a form, and the values still count from the given one.", "the_layer_alone_in_rev-vdW-DF2": {"copies_by_their_bonds": {"C to 1 Al and 1 Sc; H to 1 Sc": 4, "C to 1 Al and 1 Sc; C to 1 Sc": 3}}, "search": "The learned potential PET-MAD began 32 scans, tried tops in 80 further arrangements of the spectators, and refined the lowest. DFT tried 1 of its lowest paths, and a lower one may exist. Moves between sites, of the spectators too, are taken to be faster than the step.", "known_errors": ["Against 15 barriers of small molecules on Ru, Rh, Ir and NiAl, derived from measurements (three are those of functionals that match molecular beams, one of them RPBE), the mean absolute error was 0.41 eV (46% of the mean size) in rev-vdW-DF2, 0.50 (55%) in r²SCAN+rVV10, 0.35 (39%) in optB88-vdW and 0.16 (18%) in RPBE. On average rev-vdW-DF2 put the 7 from the gas 0.56 eV (77%) too low, the 5 splittings on the surface 0.29 eV (31%) too low and the 3 recombinations 0.28 eV (22%) too high. In rev-vdW-DF2, 29 differences between them of over 0.2 eV (0.87 on average) were 58% off, and 86% had the right sign. So rev-vdW-DF2 missed our pass mark (0.2 eV and 25%, with differences under 50% off and 85% right in sign). RPBE met it. Trends between faces are barely tested. No measured case had a halogen, a precursor or a large ligand, or was on Mo or a silicide.", "In all 26 whole reactions that were checked against tabulated enthalpies (of metal halides, carbonyls and RuO₄), all four methods put the way from the gaseous precursor to the film too far uphill, by a mean 1.6 to 1.9 eV a molecule (47% to 57% of the mean size). Their spread doesn't show this error, and how it's shared among the steps is unknown.", "That check is of clean faces. Among spectators only two values were checked, water's binding among O on Ru and CO's barrier to burning among O on Rh (with 0.44 of a layer, against the measured 0.5), and the mean absolute error was 0.18 eV (20% of the mean size) in rev-vdW-DF2, 0.33 (37%) in r²SCAN+rVV10, 0.18 (21%) in optB88-vdW and 0.27 (30%) in RPBE. These are too few for a pass.", "A lower arrangement may exist. A fragment that is no step's reactant has seldom had such a start.", "Of 161 random states and tops on covered faces, a search twice as long from another seed found one lower by over 0.1 eV for 29 (18%), by 1.12 eV at most, and only a higher one for 25. It found one for 1 of the 2 that had none.", "In 14 random cases with no spin in the narrower cells, VASP's r²SCAN+rVV10 gave the saddles' heights over their two ends within 0.008 eV of this program's on average (1.0% of their mean size), and 0.04 eV at worst."], "outcome": "The top is a saddle that was converged on DFT's forces, with a negative curvature along its mode. DFT relaxations from its two sides gave the structures before and after it. Those could stop at 0.05 eV/Å, so either may be a shelf and no true minimum.", "top_above_the_reactants_eV": {"covered": {"rev-vdW-DF2": 1.08, "r²SCAN+rVV10": 1.14, "optB88-vdW": 1.12, "RPBE": 2.42, "range": "1.34 eV, 93% of their mean size (0.06 eV without RPBE)"}}, "top_above_the_free_molecule_eV": {"covered": {"rev-vdW-DF2": 0.27, "r²SCAN+rVV10": 0.3, "optB88-vdW": 0.04, "RPBE": 2.96, "range": "2.92 eV, 327% of their mean size (0.26 eV without RPBE)", "signs": "agree"}}, "rates": {"about": "By transition-state theory, at kT/h over the highest in free energy of the top and the two sides, with no tunnelling, diffusion or count of equivalent paths. Where two fragments meet, a constant is per site, and is to be multiplied by both coverages. The adsorbate's atoms vibrate harmonically on a rigid slab, with imaginary modes and those under 50 cm⁻¹ raised to that, which understates the entropy of what is loosely bound. They leave out the layer's own vibrations and the entropy of its arrangements. The products apart have no energy here, so no rise to them is counted.", "°C": [200, 300, 400], "forward": {"rev-vdW-DF2_zero_point_change_to_the_top_eV": 0.0, "rev-vdW-DF2_prefactor_over_the_top_at_300_°C_per_s": "3.9e+11", "log10_rate_constant_per_s": {"rev-vdW-DF2": [0.1, 2.1, 3.5], "r²SCAN+rVV10": [-0.6, 1.6, 3.1], "optB88-vdW": [-0.4, 1.7, 3.2], "RPBE": [-14.2, -9.7, -6.5], "range": [14.3, 11.8, 10.0], "range_without_RPBE": [0.7, 0.5, 0.4]}}, "from_the_gas": {"about": "Of an ideal gas that is trapped at every collision, and then either leaves or takes this step, on 15 sites a nm². It assumes a free way to where the path begins, which may be a ready hole in the layer, so the real chance may be orders of magnitude lower.", "collisions_per_site_and_s_at_10_Pa": [5000.0, 4500.0, 4200.0], "log10_chance_per_collision_if_the_way_in_is_free": {"rev-vdW-DF2": [-11.2, -10.5, -10.0], "r²SCAN+rVV10": [-11.6, -10.8, -10.3], "optB88-vdW": [-8.8, -8.6, -8.3], "RPBE": [-39.8, -34.2, -30.1], "range": [31.0, 25.6, 21.8], "range_without_RPBE": [2.8, 2.2, 2.0]}}}, "in_rev-vdW-DF2": {"apart": {"Sc(Me-amd)Cp2*": "it lies clear of the slab"}, "along_the_path": {"before": {"eV_against_the_top_on_the_structures_mesh": -0.8, "parting_Sc1–C17_Å": 2.5, "bonded": "C to 1 Sc (×5)"}, "top": {"eV_against_the_top_on_the_structures_mesh": 0.0, "parting_Sc1–C17_Å": 3.01, "bonded": "C to 1 Sc (×5)"}, "after": {"eV_against_the_top_on_the_structures_mesh": -0.09, "parting_Sc1–C17_Å": 4.04, "bonded": "C to 1 Sc (×5)"}}, "at_the_top": {"bonds_to_the_slab_Å": {"C17–Sc(s)": [2.48], "C19–Sc(s)": [2.56], "C21–Sc(s)": [2.62], "C23–Sc(s)": [2.6], "C25–Sc(s)": [2.51]}, "own_bonds_Å": {"Sc1–N6": 2.13, "C2–N6": 1.45, "Sc1–C7": 2.5, "N6–C7": 1.34, "C7–C8": 1.5, "Sc1–N12": 2.13, "C7–N12": 1.34, "N12–C13": 1.45, "C17–C19": 1.42, "C19–C21": 1.42, "C21–C23": 1.42, "C17–C25": 1.43, "C23–C25": 1.42, "Sc1–C27": 2.48, "Sc1–C29": 2.49, "C27–C29": 1.42, "Sc1–C31": 2.51, "C29–C31": 1.42, "Sc1–C33": 2.52, "C31–C33": 1.42, "Sc1–C35": 2.5, "C27–C35": 1.42, "C33–C35": 1.42}, "bader_charge_e": -0.15, "bader_charges_e": {"Sc1": 1.73, "C2": 0.36, "N6": -1.21, "C7": 0.97, "C8": 0.01, "N12": -1.19, "C13": 0.35, "C17": -0.22, "C19": -0.14, "C21": -0.13, "C23": -0.15, "C25": -0.21, "C27": -0.14, "C29": -0.13, "C31": -0.14, "C33": -0.15, "C35": -0.17}, "work_function_eV": {"the_layer_alone": 3.45, "with_it": 2.91}, "wavenumbers_cm-1": "13i 43 48 53 61 73 77 85 96 104 112 123 129 139 160 182 184 217 223 235 255 258 276 286 305 317 367 375 542 556 564 590 594 600 605 680 733 739 767 781 785 788 812 817 824 832 835 839 874 882 939 997 1001 1006 1008 1010 1047 1049 1049 1053 1066 1077 1087 1109 1114 1130 1137 1198 1245 1249 1340 1342 1348 1359 1365 1372 1390 1409 1412 1414 1416 1427 1428 1431 1440 1449 1451 1461 1487 2874 2888 2941 2944 2958 3010 3017 3021 3053 3063 3093 3120 3121 3129 3130 3140 3144 3144 3156", "to_the_nearest_spectators_Å": ["H18–H(l) 2.01", "H22–H(l) 2.07", "H24–H(l) 2.21"], "structure_Å": "Sc1 0.00 0.00 3.41; C2 -1.97 -2.74 3.71; H3 -3.05 -2.93 3.55; H4 -1.71 -3.13 4.71; H5 -1.42 -3.32 2.96; N6 -1.65 -1.34 3.55; C7 -2.34 -0.39 4.20; C8 -3.44 -0.71 5.17; H9 -2.99 -1.07 6.12; H10 -4.06 0.16 5.39; H11 -4.08 -1.52 4.79; N12 -1.86 0.85 4.01; C13 -2.34 1.97 4.79; H14 -1.79 2.87 4.50; H15 -2.20 1.82 5.88; H16 -3.41 2.16 4.61; C17 1.27 2.55 2.42; H18 1.61 1.52 2.32; C19 2.14 3.66 2.57; H20 3.22 3.61 2.67; C21 1.34 4.83 2.56; H22 1.70 5.85 2.68; C23 -0.02 4.45 2.44; H24 -0.87 5.12 2.47; C25 -0.07 3.03 2.34; H26 -0.98 2.43 2.28; C27 0.78 -1.30 5.37; H28 0.33 -2.27 5.57; C29 0.34 -0.05 5.87; H30 -0.53 0.12 6.51; C31 1.21 0.96 5.39; H32 1.12 2.03 5.56; C33 2.20 0.33 4.59; H34 3.02 0.83 4.10; C35 1.93 -1.06 4.58; H36 2.52 -1.82 4.07; Sc(s) 1.10 3.68 0.22; H(l) 3.13 0.24 2.02; H(l) 3.37 6.96 2.13; H(l) -2.77 4.01 2.22"}}, "notes": ["On the clean face's lowest proposed path DFT found no saddle, as it only falls towards the products, so there is no top to compare.", "Sc(Me-amd)Cp2* is bound differently on the clean face (C to 1 Sc (×5)), so the two faces' values are of unlike states.", "In RPBE the reactant lies above the free molecule at this structure, so barriers and rates from that state mean little there."], "doubts": ["The barrier to getting through the layer from the gas has no estimate here, and may be what limits this step."], "run_times": ["a search for a fragment's layers with the learned potential PET-MAD (287 atoms): 15,660 s on 16 vCPUs (Intel Xeon).", "anneals by molecular dynamics, and relaxations with a learned potential, and not DFT (161 atoms): 42 s on one shared H100.", "relaxations with a learned potential, and not DFT (161 atoms): 2 s on one shared H100.", "rev-vdW-DF2 relaxation of a slab in our DFT code, 4 runs (161 atoms): 114 to 384 s each on 16 vCPUs (AMD EPYC, Intel Xeon).", "rev-vdW-DF2 single point on a slab in our DFT code, with a search for lower electronic states, 4 runs (161 to 197 atoms): 58 to 588 s each on 16 vCPUs (AMD EPYC, Intel Xeon).", "a search for a fragment's poses with the learned potential PET-MAD (148 atoms): 2,035 s on 16 vCPUs (AMD EPYC).", "a search for a step's saddles with the learned potential PET-MAD, 2 runs (148 to 197 atoms): 4,491 to 4,830 s each on 16 vCPUs (AMD EPYC, Intel Xeon).", "a search for a fragment's poses among spectators with the learned potential PET-MAD (197 atoms): 1,471 s on 16 vCPUs (AMD EPYC).", "rev-vdW-DF2 search for a saddle and its ends in our DFT code, with the learned potential PET-MAD choosing the steps (197 atoms): 3,953 s on 16 vCPUs (Intel Xeon).", "r²SCAN+rVV10 single point on a slab in our DFT code, with a search for lower electronic states, 2 runs (161 to 197 atoms): 277 to 395 s each on 16 vCPUs (Intel Xeon).", "optB88-vdW single point on a slab in our DFT code, with a search for lower electronic states, 2 runs (161 to 197 atoms): 80 to 240 s each on 16 vCPUs (Intel Xeon).", "RPBE single point on a slab in our DFT code, with a search for lower electronic states, 2 runs (161 to 197 atoms): 29 to 36 s each on 16 vCPUs (AMD EPYC).", "rev-vdW-DF2 force constants of an adsorbate by finite differences in our DFT code, 6 runs (197 atoms): 1,352 to 2,494 s each on 16 vCPUs (AMD EPYC, Intel Xeon)."]}